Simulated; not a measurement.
{"formula": "Ta4Nb5W2", "space_group": "P-1", "property": "Bader charges", "method": {"name": "r²SCAN, with Bader's analysis of the density", "program": "our DFT code", "known_error": "In our tests on over 100 crystals, our DFT code's and VASP's mean charges of an element differed by 0.01 e in the median, and by about 0.3 e at most, in perchlorates, where our DFT code's match a calculation with all the electrons."}, "notes": ["Sites are numbered by element in the order of the structure's list, and are given only where an element's atoms differ by 0.05 e or more.", "A Bader charge is not an oxidation state: in a salt it's usually smaller, and in an alloy it also counts how the atoms share the space.", "Our own script averages the atoms' charges, and gives any maximum of the density on a bond between two like atoms of a non-metal or metalloid to those atoms.", "Electrons between the atoms, as in an electride, count as an atom's unless the density has a maximum there.", "The values leave out spin–orbit coupling."], "structure": {"cell": {"a": 2.847, "b": 7.151, "c": 9.644, "alpha": 92.65, "beta": 96.05, "gamma": 97.61}, "sites": [["Ta", "2i", 0.0902, 0.8178, 0.4507], ["Ta", "2i", 0.1926, 0.6334, 0.9112], ["Nb", "1a", 0, 0, 0], ["Nb", "2i", 0.2901, 0.4569, 0.3622], ["Nb", "2i", 0.4517, 0.0874, 0.2702], ["W", "2i", 0.3662, 0.2746, 0.8193]], "relaxed_in": "r²SCAN", "starting_structure": "a calculated one from the Alexandria database"}, "values": {"mean_charges_e": {"Ta": 0.11, "Nb": 0.22, "W": -0.77}, "charges_of_unlike_sites_e": {"Ta1": 0.02, "Ta2": 0.19, "Nb1": 0.3, "Nb2": 0.2, "Nb3": 0.21}, "mean_basin_volumes_Å3": {"Ta": 17.5, "Nb": 16.6, "W": 19.9}}, "ground_state": {"method": "r²SCAN", "program": "our DFT code", "energy_above_hull_meV_per_atom": 26, "magnetic_order": "none"}, "run_times": {"this_property": ["Our DFT code, r²SCAN single point with Bader charges (11 atoms, 510 k-points): 34 s on 16 vCPUs (AMD EPYC)."]}}